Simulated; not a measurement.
{"formula": "RbLiMoO4", "space_group": "Cc", "property": "point defect", "of": {"defect": "O vacancy", "site_is_one_of": [["O", "4a", 0.1152, 0.0594, 0.7783], ["O", "4a", 0.2022, 0.4546, 0.2739], ["O", "4a", 0.236, 0.2118, 0.5693], ["O", "4a", 0.4243, 0.1851, 0.8661]]}, "method": {"name": "DD-RSH-CAM supercell at one k-point, with the atoms held where r²SCAN left them after a search in PBEsol, and corrected for its size", "program": "VASP 6.6.1, with our DFT code for the band gap and the permittivities, and pydefect 0.10.1 for the correction", "known_error": "Seven anion vacancies' levels were 0.2 eV from measured ones on average."}, "notes": ["Charges from +2 to −2 were calculated, in a supercell of 56 atoms whose images lie 11.2 Å apart. There, at one mean-value k-point, away from Γ, VASP relaxed 15 defect structures with PBEsol, and then, with r²SCAN, the best at each charge that the defect held. A relaxation stops, often at its first step in the second functional, once it is predicted to gain under 4 meV more in the first or 8 meV in the second, and that gain is counted. One that runs out of steps may have up to 50 meV left. The size correction (after Kumagai and Oba) uses a static permittivity of 4.9 to 5.7 by axis. Of the four sites that O has, only three were calculated.", "VASP then ran DD-RSH-CAM on four of the defect's structures and on the perfect cell, with the atoms held. Those are the states that were stable in r²SCAN or might become so, and the hybrid hasn't tested any other charge. The valence-band top is the perfect cell's highest level, moved by r²SCAN's step from its k-point to the true top, and the gap of 9.0 eV is DD-RSH-CAM's by our DFT code. DD-RSH-CAM's share of exact exchange falls from 100% at short range to 40% at long range, which is the inverse of the crystal's electronic permittivity, and is half way between at 0.4 Å. Where a band edge is made of d levels whose shell isn't full, DD-RSH-CAM's gap can be far too wide: by 1 to 3 eV in the monoxides from MnO to NiO (Liu et al., 2020, J. Phys.: Condens. Matter 32, 015502). In our tests it is 0.7 eV too wide in TiO₂, whose shell is empty, and in LiCoO₂, whose cobalt has no moment, it is 6.5 eV where HSE06 gives 4.2.", "The remaining notes are on the crystal's structure and ground state.", "In a wide-gap oxide of Ti, V, Nb, Ta, Mo or W, the gap in r²SCAN is typically 0 to 15% below the measured edge of absorption, by our tests."], "caution": "Some of these results are doubtful; see the notes after them.", "values": {"host_band_gap_eV": 8.96, "stable_charges": [2, 0, -1], "transition_levels": [{"charges": "+2/0", "above_valence_band_eV": 4.97, "below_conduction_band_eV": 3.99}, {"charges": "0/-1", "above_valence_band_eV": 8.21, "below_conduction_band_eV": 0.75}]}, "structure": {"cell": {"a": 9.717, "b": 5.668, "c": 10.034, "beta": 111.07}, "sites": [["Rb", "4a", 0, 0.2187, 0], ["Li", "4a", 0.1194, 0.2407, 0.3708], ["Mo", "4a", 0.2444, 0.2499, 0.7468], ["O", "4a", 0.1152, 0.0594, 0.7783], ["O", "4a", 0.2022, 0.4546, 0.2739], ["O", "4a", 0.236, 0.2118, 0.5693], ["O", "4a", 0.4243, 0.1851, 0.8661]], "relaxed_in": "r²SCAN", "starting_structure": "a calculated one from the Materials Project"}, "ground_state": {"method": "r²SCAN", "program": "our DFT code", "energy_above_hull_meV_per_atom": 0, "magnetic_order": "none"}, "notes_on_the_results": {"notes": ["As the Fermi level rises through the gap, the defect's charge goes from +2 to 0, then −1. (+2/0) lies 4.97 eV above the valence-band top and 3.99 eV below the conduction-band bottom. It takes more than one electron at once (negative U), and there the charge +1 lies 0.36 eV higher. (0/−1) lies 8.21 eV above the valence-band top and 0.75 eV below the conduction-band bottom.", "Counting from the valence-band top, the study from r²SCAN's energies, in HSE06's gap of 6.1 eV, has (+2/0) at 3.15 eV; (0/−1) at 5.89 eV. That puts (+2/0) 2.98 eV and (0/−1) 0.24 eV below HSE06's conduction-band bottom.", "At a charge of +2, one O atom nearby moves 2.8 Å, into the empty site (so that the vacancy is then on that atom's site), and then has 1 Mo at 1.73 Å and 1 Li at 2.08 Å. At a charge of 0, its nearest Mo (at first 1.77 Å away) moves about 0.05 Å outwards, and its nearest Li (at first 1.93 Å away) moves about 0.05 Å inwards. At a charge of −1, with one unpaired electron and 84% of the atoms' spin on one Mo, its nearest Mo (at first 1.77 Å away) moves about 0.05 Å outwards, and its nearest Li (at first 1.93 Å away) moves about 0.1 Å inwards.", "At a charge of +1, DD-RSH-CAM leaves a force of 3.9 eV/Å, net of any in the perfect cell, on an atom of a localised state that misses being stable by 0.36 eV, so that state might gain up to some tenths of an eV by relaxing.", "It didn't settle on every site, so a lower one may have been missed.", "At a charge of +2 the vacancy has moved from the site that is named to a neighbouring one, which may be of another kind. Only the nearest neighbours are listed, so longer bonds may be left out.", "In the study in r²SCAN, the last electron at a charge of −1 is bound hardly more deeply, if at all, than one that traps itself in the perfect crystal, which gains 1.07 eV with its self-interaction avoided. So it may belong or pass to the host, and that charge may not be stable."]}, "run_times": {"this_property": ["Our DFT code, r²SCAN DFPT permittivity and Born charges with their ground state (14 atoms, 32 k-points, further k-points of its own for the field's response): 12 s on 16 vCPUs (AMD EPYC).", "Our DFT code, RPA@r²SCAN dielectric matrix at one q-point with its ground state (14 atoms, 3 k-points, 1,076 empty bands, 150 eV screening cutoff): 24 s on 16 vCPUs (AMD EPYC).", "Our DFT code, DD-RSH-CAM single point (14 atoms, 24 k-points): 78 s on 16 vCPUs (Intel Xeon).", "Our DFT code, DD-RSH-CAM's screened stand-in single point with band energies (14 atoms, 24 k-points, bands at 2 k-points): 2.9 min on 16 vCPUs (Intel Xeon).", "Our DFT code, r²SCAN single point (14 atoms, 32 k-points): 12 s on 4 vCPUs (Intel Xeon).", "Our DFT code, HSE06 single point with band energies (14 atoms, 24 k-points, bands at 2 k-points): 59 s on 16 vCPUs (Intel Xeon).", "Our DFT code, r²SCAN single point with band energies (14 atoms, 75 k-points, bands at 4 k-points): 20 s on 4 vCPUs (Intel Xeon).", "Our DFT code, r²SCAN DFPT Γ-point phonons, permittivity and Born charges with their ground state (14 atoms, 32 k-points, further k-points of its own for the field's response): 32 s on 16 vCPUs (AMD EPYC).", "pydefect, finite-size charge corrections, 17 runs: 2 to 4 s each on 4 vCPUs, summing to 47 s.", "Its runs, timed or not, include those on the perfect crystal, and the semilocal search for the defect's structures."]}}